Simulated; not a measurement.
{"formula": "Li2Nd2Si3", "space_group": "Cmcm", "property": "Seebeck coefficient against doping and temperature", "of": {"carriers": "electrons"}, "method": {"name": "Boltzmann equation at a constant relaxation time, on HSE06's bands without spin–orbit coupling, as our own script fitted them to its levels and r²SCAN's", "program": "Our DFT code and BoltzTraP2 26.3.1", "known_error": "In our tests on five undoped semimetals at 300 K, it had the wrong sign in two, and missed the measured coefficients by 8 to 79 μV/K, while it gave another, Fe₂VAl, a false gap of about 1 eV. In later tests with our DFT code on ScAs and WSi₂, whose bands overlap by over 1 eV, it had the right signs, and missed their small coefficients by up to 7 μV/K. Our only test on a doped crystal whose bands overlap by over 0.1 eV in r²SCAN was Cu₃SbSe₄, which is really a semiconductor, and there it missed measured coefficients by up to 370 μV/K. Those tests were with spin–orbit coupling."}, "notes": ["BoltzTraP2 interpolated the bands from 690 k-points that symmetry leaves distinct, and misses further points near the edges by about 20 meV.", "Each mass is that of one parabolic band with as many electrons and the same conductivity or Seebeck coefficient. Those are of the electrons alone, and count the undoped crystal's own among them.", "The values without an axis are for grains of all orientations side by side.", "While one sign of carrier conducts, the coefficient depends on how the relaxation time changes with energy, and not on its length. The second set of values has scattering in proportion to the density of states, which in doped crystals missed measurements by more, nearly always falling short, and sometimes had the wrong sign. Among undoped semimetals it had the measured sign in CoSi, NbP, NbAs, TaAs and ScAs, but on r²SCAN's bands not in Fe₂VAl.", "Doping only moves the Fermi level in the static crystal's bands, which is crude at 10²¹ per cm³. Phonon drag and polarons are left out, and whether the crystal can be so doped or so heated isn't calculated.", "The remaining notes are on the crystal's structure and ground state.", "Nd is calculated as trivalent, with its 4f electrons held in the core, so their moment and levels are left out. Its PAW file is pslibrary's, regenerated with an added f projector that was set by agreement with VASP."], "caution": "Some of these results are doubtful; see the notes after them.", "structure": {"cell": {"a": 4.412, "b": 18.525, "c": 6.825}, "sites": [["Li", "8f", 0, 0.1887, 0.0605], ["Nd", "4c", 0, 0.3416, 0.25], ["Nd", "4c", 0, 0.5525, 0.25], ["Si", "4c", 0, 0.7197, 0.25], ["Si", "8f", 0, 0.0574, 0.5759]], "relaxed_in": "r²SCAN", "starting_structure": "a calculated one from the Materials Project"}, "values": {"seebeck_coefficient_microvolt_per_K": null}, "ground_state": {"method": "r²SCAN", "program": "our DFT code", "energy_above_hull_meV_per_atom": 0, "magnetic_order_without_4f_moments": "none"}, "notes_on_the_results": {"notes": ["The interpolation misses further points near the edges by about 20 meV, which is more than our check allows. So the figures are only a guide, and aren't counted as this crystal's values.", "The bands are r²SCAN's, corrected by a fit to HSE06's own levels at 100 k-points. Near the edges the fit misses a point that is left out of it by about 27 meV, on average.", "The bands have an overlap of 0.42 eV, against an overlap of 0.40 eV in r²SCAN. A narrow gap or an overlap can change much with the method, and these results with it. The 4f electrons of Nd are held in the core. That leaves out their moments, which would scatter the carriers, and their levels, which may lie in the gap and trap them.", "Within 0.3 eV of their bottom, the conduction bands have minima at a point near k = (0.12, 1, 0.5) (2 valleys, shared by 2 bands), at a point near k = (0, 0.1, 0.43) (4 valleys, 0.06 eV higher), at a point near k = (0.14, 1, 0.03) (4 valleys, 0.12 eV higher), at a point near k = (0.17, 0.6, 0) (4 valleys, 0.22 eV higher) and further off at other points. Here k is in the reciprocal axes of the conventional cell. Valleys with a barrier of under 15 meV between them count as one.", "These bands leave out spin–orbit coupling, which our DFT code can't give with the PAW files that we made to hold 4f in the core. It would change the coefficient wherever it splits or moves a band's edge, and may well split the electrons', which several bands share. In VASP's r²SCAN, the bands have an overlap of 0.38 eV with it, and an overlap of 0.42 eV without.", "If the real crystal has a gap, even HSE06 may leave it too narrow or closed, since the structure was relaxed without one, which can move the bonds that set it.", "The undoped crystal's own electrons and holes change the coefficient by 10 μV/K or more up to 10²⁰ per cm³ at 300 K, up to 10²¹ at 600 K and up to 10²¹ at 900 K, and the second set's often at heavier doping and lower temperature too. Those values hang on the overlap, and on giving electrons and holes the same relaxation time.", "The undoped values hang on the overlap, and the coefficient above all on the assumption that electrons and holes have the same relaxation time. At 300, 600 and 900 K the two sets disagree even in its sign, so the bands alone don't settle it.", "The highest power factor is sought among the dopings of 10¹⁷ to 10²¹ per cm³ that give the coefficient the carriers' own sign, and leave the Fermi level within 0.5 eV of the overlap. At 900 K it is still rising at one of those limits. At 300, 600 and 900 K its coefficient is under 100 μV/K in size, so the carriers' own conduction of heat would leave a poor thermoelectric."]}, "run_times": {"this_property": ["Our DFT code, r²SCAN single point with band energies, 6 runs (14 atoms, 200 k-points): from 8 s (bands at 22 k-points) to 27 s (bands at 168 k-points) on 16 vCPUs, summing to 1.7 min.", "Our DFT code, r²SCAN single point with band energies, 2 runs (14 atoms, 200 k-points): 24 s (bands at 4 k-points) and 28 s (bands at 12 k-points) on 4 vCPUs (Intel Xeon).", "Gaussian-process model of a hybrid's correction to the bands, 5 runs: 2 to 3 s each on 4 vCPUs (AMD EPYC), summing to 13 s.", "Our DFT code, HSE06 single point with band energies, 4 runs (14 atoms, 36 k-points, light settings): from 4.4 min (bands at 20 k-points) to 12 min (bands at 28 k-points) on 16 vCPUs (Intel Xeon), summing to 27 min.", "BoltzTraP2, band interpolation and Boltzmann transport (14 atoms, 11 bands, 690 irreducible k-points): 22 s on 4 vCPUs (AMD EPYC).", "BoltzTraP2, band interpolation and search for valleys (14 atoms, 11 bands, 690 irreducible k-points): 15 s on 4 vCPUs (AMD EPYC).", "Together these used 7.7 vCPU-hours."]}}